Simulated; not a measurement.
{"formula": "Gd2W2O9", "space_group": "P2_1/c", "property": "band gap and magnetic moments under pressure", "method": {"name": "r²SCAN, from cells of slightly less and more volume with the shape and atoms relaxed, at 0 K", "program": "dft", "known_error": "In our tests of r²SCAN on nine mostly stiff crystals without moments, the gap's dE/d ln V was on average 1.0 eV from the measured one and its dE/dP 7 meV per GPa, though a soft crystal's error per GPa can be many times that, and those tests say nothing of a magnet's slopes."}, "notes": ["The slopes leave out spin–orbit coupling, which can change them.", "The remaining notes are on the crystal's structure and ground state.", "In a wide-gap oxide of Ti, V, Nb, Ta, Mo or W, the gap in r²SCAN is typically 0 to 15% below the measured edge of absorption, by our tests.", "r²SCAN can choose the wrong magnetic order, or give one to a crystal that really has none."], "caution": "The crystal's structure or ground state is in some doubt; see the notes after the results.", "structure": {"cell": {"a": 7.579, "b": 9.726, "c": 9.19, "beta": 107.8}, "sites": [["Gd", "4e", 0.2107, 0.0474, 0.43], ["Gd", "4e", 0.2723, 0.0574, 0.8429], ["W", "4e", 0.0765, 0.7231, 0.4633], ["W", "4e", 0.4336, 0.7551, 0.7657], ["O", "4e", 0.0037, 0.0933, 0.1806], ["O", "4e", 0.0538, 0.1047, 0.6075], ["O", "4e", 0.0919, 0.2062, 0.931], ["O", "4e", 0.2366, 0.6341, 0.1439], ["O", "4e", 0.2455, 0.6848, 0.8643], ["O", "4e", 0.273, 0.6208, 0.5801], ["O", "4e", 0.3955, 0.2136, 0.3362], ["O", "4e", 0.4433, 0.0927, 0.6553], ["O", "4e", 0.489, 0.1153, 0.0909]], "relaxed_in": "r²SCAN", "starting_structure": "a calculated one from the Materials Project"}, "values": {"gap_slope_with_pressure_meV_per_GPa": 15.5, "gap_slope_with_log_volume_eV": -2.03, "least_direct_gap_slope_with_log_volume_eV": -2.08, "log_moment_slope_with_log_volume": 0.01, "hydrostatic_bulk_modulus_GPa": 131}, "ground_state": {"method": "r²SCAN", "program": "dft", "energy_above_hull_meV_per_atom": 0, "band_gap_eV": 3.65, "band_gap_with_spin_orbit_eV": 3.62, "magnetic_order": "antiferromagnetic", "kind_of_order_is_decided_in_this_method": false}, "notes_on_the_results": {"notes": ["With 2% less and more volume (steps of 0.02 in ln V), and the shape and atoms relaxed, in the same magnetic order, the pressure changes by +2.75 and −2.49 GPa, which is a bulk modulus of 131 GPa. Each 1% of volume changes a by 0.21%, b by 0.40% and c by 0.37%, and the angles too.", "The r²SCAN gap changes by +42 meV when squeezed and by −40 meV when stretched, so dE/d ln V is −2.03 eV and dE/dP is 15.5 meV per GPa.", "The least direct gap changes by +42 meV when squeezed and by −41 meV when stretched, so its dE/d ln V is −2.08 eV and its dE/dP is 15.9 meV per GPa.", "The integral of the spin density's size, which is 1.09 μB per atom, changes by −0.03% when squeezed and by +0.03% when stretched, so d ln m/d ln V is 0.01.", "The remaining notes are on the crystal's structure and ground state.", "Learned potentials relaxed some other structures of this formula and put them higher, and DFT didn't calculate them, so one may still be lower.", "The magnetic order is undecided, since the lowest states are too close to rank with confidence."]}, "run_times": {"this_property": ["r²SCAN relaxation in a fixed cell, 7 runs (52 atoms, 72 k-points, spin-polarised): from 3.4 min (4 steps) to 5.3 min (7 steps) on 16 vCPUs, summing to 31 min.", "r²SCAN single point with band energies, 3 runs (52 atoms, 72 k-points, bands at 78 k-points, spin-polarised): 2.3 to 2.7 min each on 16 vCPUs (AMD EPYC), summing to 7.7 min.", "Together these used 10 vCPU-hours."]}}